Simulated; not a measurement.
{"formula": "YMgPd5P2", "space_group": "P4/mmm", "property": "relaxed structure and formation energy", "method": {"name": "r²SCAN", "program": "dft", "known_error": "On compounds other than oxides and halides in our tests, it missed measured formation enthalpies by 0.06 eV per atom and volumes by 1.6% on average. Its competing phases and elements may have used any of our builds. Put on one zero, their energies agreed within 0.13 meV per atom in nine of ten, but about one magnetic run in fifty ended in another state."}, "notes": ["A learned potential took the relaxation's first steps, and DFT finished it. No distortion of lower symmetry was looked for, except any that an order of spins or orbitals brings, so the crystal may be unstable against one.", "The hull is built from a list of measured and predicted phases of these elements, in the same method. Most of those were relaxed by a learned potential and then loosely by DFT, which in a few left the potential's cell as it was.", "In our tests the cohesive energies of 22 transition metals missed by 0.4 eV per atom on average, and a compound carries its elements' errors in proportion.", "The states at the Fermi level are averaged over about 0.1 eV.", "A label such as Pd1 counts that element's sites, in the structure's order.", "Our list of phases has no other structure of this formula, so none was compared."], "structure": {"cell": {"a": 4.081, "c": 8.531}, "sites": [["Y", "1a", 0, 0, 0], ["Mg", "1b", 0, 0, 0.5], ["Pd", "1d", 0.5, 0.5, 0.5], ["Pd", "4i", 0, 0.5, 0.2715], ["P", "2h", 0.5, 0.5, 0.1295]], "relaxed_in": "r²SCAN", "before_relaxation": {"source": "a guess, made by putting other elements into another crystal's structure, and relaxing or resizing it with learned potentials", "space_group": "P4/mmm", "cell": {"a": 4.118, "c": 8.428}, "sites": [["Y", "1a", 0, 0, 0], ["Mg", "1b", 0, 0, 0.5], ["Pd", "1d", 0.5, 0.5, 0.5], ["Pd", "4i", 0, 0.5, 0.2718], ["P", "2h", 0.5, 0.5, 0.1308]]}}, "values": {"formation_energy_eV_per_atom": -0.903, "energy_above_hull_meV_per_atom": 0, "cohesive_energy_eV_per_atom": 4.58, "band_gap_eV": 0.0, "states_at_fermi_level_per_eV_per_atom": 0.19, "unenhanced_sommerfeld_coefficient_mJ_per_K2_per_mol_of_atoms": 0.46, "density_g_per_cm3": 8.27, "volume_Å3_per_atom": 15.79, "magnetic_order": "none", "dimensions_of_bonding": 3, "is_polar": false, "nearest_neighbours_Å": {"P–P": 2.21, "Pd–P": 2.37, "Mg–Pd": 2.82, "Pd–Pd": 2.82, "Y–Pd": 3.09}, "neighbours": {"Y": "8 Pd at 3.09 Å and 8 P at 3.09 Å", "Mg": "12 Pd (8 at 2.82 and 4 at 2.89 Å) [cuboctahedron]", "Pd1": "8 Pd at 2.82 Å and 4 Mg at 2.89 Å", "Pd2": "2 P at 2.37 Å (119° apart), 2 Mg at 2.82 Å, 6 Pd (2 at 2.82 and 4 at 2.89 Å) and 2 Y at 3.09 Å", "P": "1 P at 2.21 Å, 4 Pd at 2.37 Å and 4 Y at 3.09 Å"}, "lowest_mixture_of_other_formulas": [{"formula": "MgPd5P", "space_group": "P4/mmm", "share_of_atoms": 0.778, "formation_energy_eV_per_atom": -0.608, "structure_is_from": "the Materials Project"}, {"formula": "YP", "space_group": "Fm-3m", "share_of_atoms": 0.222, "formation_energy_eV_per_atom": -1.872, "structure_is_from": "the Materials Project"}], "energy_above_that_mixture_meV_per_atom": -14}, "notes_on_the_results": {"notes": ["Through its 8 P, Y shares faces with 4 Y, and edges with 4 Y. That count leaves out Mg and Pd.", "The formation energy is relative to hcp Y (ferromagnetic in r²SCAN, unlike the real metal; the moments lower that metal by about 40 meV per Y atom), hcp Mg, fcc Pd (ferromagnetic in r²SCAN, unlike the real metal; the moments lower that metal by about 10 meV per Pd atom) and black P (measured enthalpies usually start from red P or else from white P, which lies higher).", "The relaxed crystal is itself among the listed phases, one built by analogy with a form of LiMgPd₅P₂.", "No lower state came from starting with parallel spins."]}, "run_times": {"relaxation_and_ground_state": ["The learned potential PET-MAD, first guess at the structure, which DFT may not use (9 atoms): 13 s on 4 vCPUs (AMD EPYC).", "r²SCAN single point, 5 runs (9 atoms): from 8 s (216 k-points, light settings) to 17 s (576 k-points) on 4 vCPUs (AMD EPYC), summing to 60 s.", "r²SCAN relaxation (9 atoms, 294 k-points, 6 steps): 20 s on 4 vCPUs (AMD EPYC).", "r²SCAN single point with band energies (9 atoms, 294 k-points, bands at 160 k-points): 10 s on 16 vCPUs (AMD EPYC).", "Together these used 8.9 vCPU-minutes."]}}